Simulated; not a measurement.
{"formula": "La3BiN", "space_group": "Pm-3m", "property": "relaxed structure and formation energy", "method": {"name": "r²SCAN+rVV10", "program": "our DFT code"}, "notes": ["A learned potential took the relaxation's first steps, and DFT finished it. No distortion of lower symmetry was looked for, except any that an order of spins or orbitals brings, so the crystal may be unstable against one.", "The values with spin–orbit coupling rest on a further run, with no atom moved. All the others leave it out. In our tests on six compounds, our DFT code and VASP differed by 0.01 eV per atom on average in the coupling's effect on the formation energy.", "The hull is built from a list of measured and predicted phases of these elements, in the same method. Most of those were relaxed by a learned potential and then loosely by DFT, which in a few left the potential's cell as it was.", "Without spin–orbit coupling, which lowers free atoms of Tl, Pb, Bi and Po, the cohesive energy is too high.", "The states at the Fermi level are averaged over about 0.1 eV.", "The formation energy is relative to double hcp La, rhombohedral Bi and N₂ molecules."], "values": {"formation_energy_eV_per_atom": -1.181, "energy_above_hull_meV_per_atom": 36, "cohesive_energy_eV_per_atom": 5.19, "band_gap_eV": 0.0, "states_at_fermi_level_per_eV_per_atom": 0.79, "unenhanced_sommerfeld_coefficient_mJ_per_K2_per_mol_of_atoms": 1.86, "density_g_per_cm3": 8.04, "volume_Å3_per_atom": 26.41, "magnetic_order": "none", "formation_energy_with_spin_orbit_eV_per_atom": -1.164, "band_gap_with_spin_orbit_eV": 0.0, "states_at_fermi_level_with_spin_orbit_per_eV_per_atom": 0.79, "dimensions_of_bonding": 3, "is_polar": false, "nearest_neighbours_Å": {"La–N": 2.55, "La–Bi": 3.6}, "neighbours": {"La": "2 N at 2.55 Å (180° apart), 8 La at 3.60 Å and 4 Bi at 3.60 Å", "Bi": "12 La at 3.60 Å [cuboctahedron]", "N": "6 La at 2.55 Å [NLa₆ octahedron]"}, "lowest_mixture_of_other_formulas": [{"formula": "La2BiN", "space_group": "P4/nmm", "share_of_atoms": 0.8, "formation_energy_eV_per_atom": -1.521, "structure_is_from": "the Materials Project"}, {"formula": "La", "share_of_atoms": 0.2}], "energy_above_that_mixture_meV_per_atom": 36}, "structure": {"cell": {"a": 5.092}, "sites": [["La", "3c", 0, 0.5, 0.5], ["Bi", "1a", 0, 0, 0], ["N", "1b", 0.5, 0.5, 0.5]], "relaxed_in": "r²SCAN+rVV10", "before_relaxation": {"source": "a calculated one, made by putting other elements into a structure from the Materials Project or the Crystallography Open Database and relaxing it with the learned potential PET-OMat", "space_group": "Pm-3m", "cell": {"a": 5.124}, "sites": [["La", "3c", 0, 0.5, 0.5], ["Bi", "1a", 0, 0, 0], ["N", "1b", 0.5, 0.5, 0.5]]}}, "notes_on_the_results": {"notes": ["Another structure of this formula, one from OQMD in space group P6_3/mmc, lies 17 meV per atom below the crystal. That structure has a formation energy of −1.198 eV per atom and 26.4 Å³ per atom, and is listed with 10 atoms in its primitive cell. On its own mesh of k-points, that structure's gap is zero in r²SCAN+rVV10 (a full calculation may find another magnetic order, and a gap that differs by about 1 eV).", "No lower state came from starting with parallel or opposed spins."], "on_the_method": {"known_error": "On compounds with a large volume per atom in our tests, it missed measured formation enthalpies by 0.06 eV per atom and volumes by 1.7% on average. Its competing phases and elements may have used any of our builds. Put on one zero, their energies agreed within 0.13 meV per atom in nine of ten, but about one magnetic run in fifty ended in another state."}}, "run_times": {"relaxation_and_ground_state": ["Our DFT code, r²SCAN+rVV10 single point, 10 runs: from 5 s (5 atoms, 256 k-points, light settings) to 16 s (10 atoms, 128 k-points, spin-polarised, light settings) on 4 vCPUs, summing to 95 s.", "Our DFT code, r²SCAN+rVV10 relaxation (5 atoms, 250 k-points, 4 steps): 9 s on 4 vCPUs (Intel Xeon 6975P-C).", "Our DFT code, r²SCAN+rVV10 single point with band energies (5 atoms, 500 k-points, bands at 78 k-points): 18 s on 4 vCPUs (Intel Xeon Platinum 8124M).", "Our DFT code, r²SCAN+rVV10 single point with density of states (5 atoms, 128 k-points, 1,024-point k-mesh for the density of states): 11 s on 4 vCPUs (Intel Xeon).", "Our DFT code, r²SCAN+rVV10+SOC single point with density of states (5 atoms, 128 k-points, 1,024-point k-mesh for the density of states): 50 s on 4 vCPUs (Intel Xeon).", "Together these used 12 vCPU-minutes."]}}